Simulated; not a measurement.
{"formula": "ZrSCl3", "space_group": "P2/c", "property": "electric field gradients and quadrupole couplings", "method": {"name": "r²SCAN+rVV10", "program": "dft", "known_error": "In our tests on 74 crystals, 83 quadrupole couplings of various elements lay typically 10% from the measured ones, and within 25% four times in five, though small ones can be far off."}, "notes": ["The gradients are for atoms at rest. Vzz is the tensor's principal value of largest size. A coupling is the size of eQVzz/h, for the isotope's tabulated quadrupole moment Q (Stone, IAEA, INDC(NDS)-0833, 2021). A site's number counts its element's sites in the structure's order.", "The remaining notes are on the crystal's structure and ground state.", "The gap of a halide in r²SCAN+rVV10 is typically 25 to 35% too narrow, by our tests."], "caution": "Some of these results are doubtful; see the notes after them.", "structure": {"cell": {"a": 6.395, "b": 6.704, "c": 12.438, "beta": 100.17}, "sites": [["Zr", "4g", 0.0975, 0.1506, 0.1368], ["S", "4g", 0.1457, 0.4124, 0.3008], ["Cl", "4g", 0.162, 0.1824, 0.544], ["Cl", "4g", 0.2463, 0.0525, 0.8021], ["Cl", "4g", 0.3648, 0.3173, 0.066]], "relaxed_in": "r²SCAN+rVV10", "starting_structure": "a calculated one from the Alexandria database"}, "values": {"sites": {"Zr": {"Vzz_1e21_V_per_m2": 2.31, "asymmetry": 0.38, "isotope": "91Zr", "quadrupole_coupling_size_MHz": 9.83, "highest_NQR_line_MHz": 2.87}, "S": {"Vzz_1e21_V_per_m2": 20.8, "asymmetry": 0.09, "isotope": "33S", "quadrupole_coupling_size_MHz": 34.8, "highest_NQR_line_MHz": 17.4}, "Cl1": {"Vzz_1e21_V_per_m2": -6.91, "asymmetry": 0.81, "Vzz_axis": "at 87° to its shortest bond (to Zr)", "isotope": "35Cl", "quadrupole_coupling_size_MHz": 13.6, "highest_NQR_line_MHz": 7.53}, "Cl2": {"Vzz_1e21_V_per_m2": -10.4, "asymmetry": 0.35, "Vzz_axis": "at 90° to its shortest bond (to Zr)", "isotope": "35Cl", "quadrupole_coupling_size_MHz": 20.6, "highest_NQR_line_MHz": 10.5}, "Cl3": {"Vzz_1e21_V_per_m2": 3.93, "asymmetry": 0.41, "Vzz_axis": "towards a neighbouring Zr", "isotope": "35Cl", "quadrupole_coupling_size_MHz": 7.76, "highest_NQR_line_MHz": 3.99}}}, "ground_state": {"method": "r²SCAN+rVV10", "program": "dft", "energy_above_hull_meV_per_atom": 63, "magnetic_order": "none"}, "notes_on_the_results": {"notes": ["By Löwdin's projections, Cl1's p orbital along the axis of Vzz holds 1.88 electrons, and the two across it 1.75 each on average; Cl2's p orbital along the axis of Vzz holds 1.91 electrons, and the two across it 1.75 each on average; Cl3's p orbital along the axis of Vzz holds 1.71 electrons, and the two across it 1.82 each on average. These counts move charge from anions to cations, so they compare only between sites with like neighbours, and to about 0.03 electron. In our tests an imbalance of under 0.2 electron followed the gradient poorly.", "Where the asymmetry is near 1, Vzz's sign and axis say little."]}, "run_times": {"this_property": ["r²SCAN+rVV10 single point with electric field gradients (20 atoms, 72 k-points): 22 s on 16 vCPUs (Intel Xeon).", "r²SCAN+rVV10 single point (20 atoms, 72 k-points): 11 s on 16 vCPUs (AMD EPYC).", "Together these used 8.8 vCPU-minutes."]}}